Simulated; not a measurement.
{"formula": "K6BrCl5", "space_group": "C2/m", "property": "effective masses", "method": {"name": "r²SCAN+rVV10 without spin–orbit coupling or phonons, as the bare bands' conductivity masses, averaged over each edge's carriers at 300 K", "program": "The DFT code and BoltzTraP2 26.3.1", "known_error": "We have no test on bands as narrow as its holes', whose masses depend strongly on the functional, and whose real carriers often hop as small polarons, while in our tests the electrons' masses of 12 semiconductors were 8% off HSE06's."}, "notes": ["A carrier's mass is the harmonic mean over directions.", "The distance to the next band is the least at one k-point, among the states within 0.1 eV of the edge.", "The remaining notes are on the crystal's structure and ground state.", "The gap of a halide in r²SCAN+rVV10 is typically 25 to 35% too narrow, by our tests."], "structure": {"cell": {"a": 7.701, "b": 13.336, "c": 7.697, "beta": 109.48}, "sites": [["K", "4i", 0.2565, 0, 0.7455], ["K", "8j", 0.2446, 0.3293, 0.7461], ["Br", "2a", 0, 0, 0], ["Cl", "2d", 0, 0.5, 0.5], ["Cl", "4g", 0, 0.3333, 0], ["Cl", "4h", 0, 0.1648, 0.5]], "relaxed_in": "r²SCAN+rVV10", "starting_structure": "a calculated one from the Alexandria database"}, "values": {"electron_mass_mₑ": 0.44, "electron_density_of_states_mass_mₑ": 0.43, "effective_density_of_conduction_states_at_300_K_per_cm3": 7.2e+18, "conduction_bottom_at": "Γ", "distance_to_the_next_conduction_band_eV": 1.98, "hole_mass_mₑ": 8.3, "hole_masses_by_direction_mₑ": {"at 10° from [101]": 6.9, "along b": 9.2, "at 10° from [10−1]": 9.3}, "hole_density_of_states_mass_mₑ": 8.3, "effective_density_of_valence_states_at_300_K_per_cm3": 6e+20, "valence_top_at": "Γ", "distance_to_the_next_valence_band_eV": 0.0}, "ground_state": {"method": "r²SCAN+rVV10", "program": "dft", "energy_above_hull_meV_per_atom": 3, "magnetic_order": "none"}, "run_times": {"this_property": ["r²SCAN+rVV10 single point with band energies, 5 runs (12 atoms, 3×3×3 k-mesh): from 6 s (bands at 46 k-points) to 13 s (bands at 320 k-points) on 16 vCPUs (AMD EPYC), summing to 49 s.", "BoltzTraP2, band interpolation and Boltzmann transport (12 atoms, 10 bands, 314 irreducible k-points): 6 s on 4 vCPUs (Intel Xeon).", "Together these used 13 vCPU-minutes."]}}